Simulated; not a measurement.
{"formula": "TlMgRuF6", "space_group": "Cm", "property": "band gap", "method": {"name": "HSE06, without phonons or spin–orbit coupling", "program": "dft", "known_error": "In our one test on a magnet of a 4d or 5d metal HSE06's gap was about 2 eV wider than the measured one, and in 44 magnetic insulators of 3d metals it missed by 0.7 eV on average."}, "notes": ["Whether the gap is direct is judged in the zone of the magnetic cell, which is twice as large as the crystal's primitive cell and folds its bands.", "Spin–orbit coupling, which is left out, may narrow this gap.", "In our tests on 202 insulators with thallium, it took 0.15 eV off the gap in the median, and up to 1.0.", "Excitations within a partly filled d shell can absorb light far below this gap.", "An atomic sphere holds only a third to three quarters of a 4d or 5d ion's spin.", "The remaining notes are on the crystal's structure and ground state.", "The magnetic orders were compared without spin–orbit coupling, which is strong on Ru, and can change which is lowest.", "r²SCAN can choose the wrong magnetic order, or give one to a crystal that really has none."], "caution": "The crystal's structure or ground state is in some doubt; see the notes after the results.", "structure": {"cell": {"a": 12.689, "b": 7.314, "c": 7.341, "beta": 124.93}, "sites": [["Tl", "2a", 0, 0, 0], ["Tl", "2a", 0.1469, 0, 0.6513], ["Mg", "4b", 0.3222, 0.25, 0.4031], ["Ru", "2a", 0.5723, 0, 0.4066], ["Ru", "2a", 0.5719, 0, 0.9062], ["F", "2a", 0.2604, 0, 0.3618], ["F", "2a", 0.4926, 0, 0.0727], ["F", "2a", 0.6516, 0, 0.74], ["F", "2a", 0.884, 0, 0.4626], ["F", "4b", 0.1862, 0.2909, 0.087], ["F", "4b", 0.1989, 0.3047, 0.4838], ["F", "4b", 0.4496, 0.1981, 0.3347], ["F", "4b", 0.4547, 0.2066, 0.7239]], "relaxed_in": "r²SCAN", "starting_structure": "a calculated one from the Alexandria database"}, "values": {"band_gap_eV": 2.67, "gap_type": "indirect, but nearly direct", "least_direct_gap_eV": 2.68, "band_gap_with_spin_orbit_eV": null, "sizes_of_the_largest_moments_within_atomic_spheres_μB": {"Ru": 0.66}}, "ground_state": {"method": "r²SCAN", "program": "dft", "energy_above_hull_meV_per_atom": 41, "band_gap_eV": 0.77, "band_gap_with_spin_orbit_eV": 0.76, "magnetic_order": "antiferromagnetic", "kind_of_order_is_decided_in_this_method": false}, "notes_on_the_results": {"notes": ["HSE06 with spin–orbit coupling isn't set up here for magnets. The change that the coupling makes in r²SCAN would leave a gap of 2.65 eV, but what it does to this partly filled shell there needn't hold in HSE06.", "The remaining notes are on the crystal's structure and ground state.", "The crystal's relaxation began in space group Imma with 18 atoms in the primitive cell, and didn't keep that symmetry.", "The magnetic order is undecided, since a start with parallel spins from this structure ends lower.", "Relaxed from the crystal's structure, a start with parallel spins ends as low or lower, so the magnetic order is in doubt."]}, "run_times": {"this_property": ["HSE06 single point with band energies (36 atoms, 15 k-points, bands at 6 k-points, spin-polarised): 3.2 min on 32 vCPUs (Intel Xeon)."]}}